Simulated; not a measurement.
{"formula": "KHgF3", "space_group": "Pm-3m", "property": "band gap under pressure", "method": {"name": "r²SCAN, from cells of slightly less and more volume with the shape and atoms relaxed, at 0 K", "program": "dft", "known_error": "In our tests of r²SCAN on nine mostly stiff crystals without moments, the gap's dE/d ln V was on average 1.0 eV from the measured one and its dE/dP 7 meV per GPa, though a soft crystal's error per GPa can be many times that."}, "notes": ["The slopes leave out spin–orbit coupling, which can change them.", "The remaining notes are on the crystal's structure and ground state.", "A real form can lie above another if it is made at high pressure or temperature. DFT can also misrank two forms, as r²SCAN puts rutile above anatase, and hcp Co above bcc.", "With spin–orbit coupling a gap in r²SCAN is usually too narrow, so it needn't be nearer the real one than the gap without."], "caution": "Some of these results are doubtful; see the notes after them.", "values": {"gap_slope_with_pressure_meV_per_GPa": -14.4, "gap_slope_with_log_volume_eV": 0.87, "least_direct_gap_slope_with_log_volume_eV": -6.91, "hydrostatic_bulk_modulus_GPa": 60.2}, "structure": {"cell": {"a": 4.518}, "sites": [["K", "1a", 0, 0, 0], ["Hg", "1b", 0.5, 0.5, 0.5], ["F", "3c", 0, 0.5, 0.5]], "relaxed_in": "r²SCAN", "starting_structure": "a calculated one from the Materials Project"}, "ground_state": {"method": "r²SCAN", "program": "dft", "energy_above_hull_meV_per_atom": 57, "band_gap_eV": 1.08, "band_gap_with_spin_orbit_eV": 0.96, "magnetic_order": "none"}, "notes_on_the_results": {"notes": ["With 2% less and more volume (steps of 0.02 in ln V), and the shape and atoms relaxed, the pressure changes by +1.26 and −1.15 GPa, which is a bulk modulus of 60.2 GPa.", "The r²SCAN gap changes by −18 meV when squeezed and by +16 meV when stretched, so dE/d ln V is 0.87 eV and dE/dP is −14.4 meV per GPa.", "The least direct gap changes by +140 meV when squeezed and by −137 meV when stretched, so its dE/d ln V is −6.91 eV and its dE/dP is 114.8 meV per GPa.", "A slope of under 1 eV in the volume is within the method's error, so even its sign is unsure.", "The remaining notes are on the crystal's structure and ground state.", "The crystal lies 57 meV per atom above another structure of this formula, one from Alexandria in space group Pmma.", "At its size, the gap in r²SCAN is typically 20 to 40% too narrow, by our tests, and can be under half the real one."]}, "run_times": {"this_property": ["r²SCAN relaxation in a fixed cell, 3 runs (5 atoms, 500 k-points, 1 step): 6 to 7 s each on 4 vCPUs (AMD EPYC), summing to 19 s.", "r²SCAN single point with band energies, 3 runs (5 atoms, 5×5×5 k-mesh, bands at 20 k-points): 4 to 6 s each on 4 vCPUs (AMD EPYC), summing to 15 s.", "Together these used 2.3 vCPU-minutes."]}}